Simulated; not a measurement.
{"formula": "Cs2NbNiS4", "space_group": "Fddd", "property": "altermagnetism and spin splitting", "method": {"name": "r²SCAN+rVV10", "program": "dft", "known_error": "Its classing of a given order agreed with a second analysis for all 137 antiferromagnets in our tests, so it is as sure as the calculated order and structure."}, "notes": ["These values belong to the calculated collinear order, which may well not be the real one, and another order would have others.", "The remaining notes are on the crystal's structure and ground state.", "r²SCAN's large moments can open a gap in a chalcogenide or pnictide of Fe, Co or Ni that is really a metal, as FeSe is, though a real gap may also be over twice as wide.", "r²SCAN+rVV10 can choose the wrong magnetic order, or give one to a crystal that really has none."], "structure": {"origin_choice": 2, "cell": {"a": 5.582, "b": 13.78, "c": 24.763}, "sites": [["Cs", "16g", 0.125, 0.125, 0.4484], ["Ni", "8a", 0.125, 0.125, 0.125], ["Nb", "8b", 0.125, 0.125, 0.625], ["S", "32h", 0.1223, 0.2838, 0.3225]], "relaxed_in": "r²SCAN+rVV10", "starting_structure": "a calculated one from the Alexandria database"}, "values": {"is_altermagnet": false, "largest_spin_moment_within_a_sphere_μB": 0.82}, "ground_state": {"method": "r²SCAN+rVV10", "program": "dft", "energy_above_hull_meV_per_atom": 14, "magnetic_order": "antiferromagnetic"}, "notes_on_the_results": {"notes": ["In the calculated order, spins are opposed in all of the Ni–Ni pairs at 5.58 Å and in 1/4 at 7.22 Å. The real crystal's pattern can be another.", "It isn't an altermagnet, since a translation takes one spin's atoms to the other's, which makes the two spins' bands the same at every k-point. None of the orders that were searched is one."]}}